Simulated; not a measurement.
{"formula": "Ac2Au3Al4Sn", "space_group": "P-4m2", "property": "Bader charges", "method": {"name": "r²SCAN, with Bader's analysis of the density", "program": "our DFT code", "known_error": "In our tests on over 100 crystals, our DFT code's and VASP's mean charges of an element differed by 0.01 e in the median, and by about 0.3 e at most, in perchlorates, where our DFT code's match a calculation with all the electrons."}, "notes": ["Sites are numbered by element in the order of the structure's list, and are given only where an element's atoms differ by 0.05 e or more.", "A Bader charge is not an oxidation state: in a salt it's usually smaller, and in an alloy it also counts how the atoms share the space.", "Our own script averages the atoms' charges, and gives any maximum of the density on a bond between two like atoms of a non-metal or metalloid to those atoms.", "Electrons between the atoms, as in an electride, count as an atom's unless the density has a maximum there.", "The values leave out spin–orbit coupling."], "structure": {"cell": {"a": 4.552, "c": 10.817}, "sites": [["Ac", "2g", 0, 0.5, 0.2559], ["Au", "1a", 0, 0, 0], ["Au", "2g", 0, 0.5, 0.6226], ["Al", "1c", 0.5, 0.5, 0.5], ["Al", "1d", 0, 0, 0.5], ["Al", "2g", 0, 0.5, 0.8577], ["Sn", "1b", 0.5, 0.5, 0]], "relaxed_in": "r²SCAN", "starting_structure": "a calculated one from the Alexandria database"}, "values": {"mean_charges_e": {"Ac": 1.68, "Au": -2.56, "Al": 1.35, "Sn": -1.11}, "charges_of_unlike_sites_e": {"Au1": -1.81, "Au2": -2.93, "Al1": 1.49, "Al2": 1.47, "Al3": 1.23}, "mean_basin_volumes_Å3": {"Ac": 25.5, "Au": 33.6, "Al": 10.8, "Sn": 29.4}}, "ground_state": {"method": "r²SCAN", "program": "our DFT code", "energy_above_hull_meV_per_atom": 3, "magnetic_order": "none"}, "run_times": {"this_property": ["Our DFT code, r²SCAN single point with Bader charges (10 atoms, 384 k-points): 79 s on 4 vCPUs (Intel Xeon)."]}}